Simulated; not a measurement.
{"formula": "Ba2Cu2RhO6", "space_group": "R-3m", "property": "magnetic ground state among collinear orders", "method": {"name": "r²SCAN", "program": "dft", "known_error": "On oxides and halides that come out as metals without a U in our tests, it told rightly whether a magnet has a net moment or is an antiferromagnet in 25 of 44, and gave moments to 32 of 38 that have no magnetic order. Its competing phases and elements may have used any of our builds. Put on one zero, their energies agreed within 0.13 meV per atom in nine of ten, but about one magnetic run in fifty ended in another state."}, "notes": ["The moments are spins alone, and a site's is that within a sphere whose radius is about 0.4 of its atom's shortest bond. That holds only a third to three quarters of a 4d or 5d ion's spin.", "r²SCAN binds monovalent Cu in oxides too weakly against divalent Cu and the metal, by about 0.1 eV for each Cu atom in our test against measurement. So it makes Cu₂O unstable against CuO and Cu, though the real one is stable.", "Without a U, r²SCAN can turn an insulating oxide or halide with moments into a metal.", "r²SCAN can give a metal moments that are too large, or that the real one lacks, and can choose the wrong order."], "caution": "Some of these results are doubtful; see the notes after them.", "structure": {"cell": {"a": 5.824, "c": 15.899}, "sites": [["Ba", "6c", 0, 0, 0.2223], ["Cu", "6c", 0, 0, 0.4129], ["Rh", "3a", 0, 0, 0], ["O", "18h", 0.1525, 0.8475, 0.0801]], "relaxed_in": "r²SCAN", "starting_structure": "a calculated one from the Alexandria database"}, "values": {"magnetic_order": "ferromagnetic", "kind_of_order_is_decided_in_this_method": false, "net_moment_μB_per_formula_unit": 3.0, "magnetisation_T": 0.22, "site_moments_μB": {"Cu": 0.49, "Rh": 0.61, "O": 0.2}, "spin_polarisation_at_fermi_level_percent": -100, "whole_band_gap_of_the_insulating_spin_eV": 1.4, "list_of_orders": [{"order": "parallel spins", "energy_meV_per_magnetic_atom": 0}, {"order": "spins opposed in all of the Cu–Cu pairs at 2.77 Å and none of the Cu–Rh pairs at 3.59 Å", "energy_meV_per_magnetic_atom": 0.9}, {"order": "spins opposed in half of the Cu–Cu pairs at 2.77 Å and 1/3 of the Cu–Rh pairs at 3.59 Å (0.3 μB on Rh)", "energy_meV_per_magnetic_atom": 8.0}]}, "ground_state": {"method": "r²SCAN", "program": "dft", "energy_above_hull_meV_per_atom": 98}, "notes_on_the_results": {"notes": ["By their coarse meshes of k-points, the list's energies can be several meV off.", "The polarisation is averaged over about 0.1 eV, and is negative since it favours the minority spin.", "The magnetic order is undecided, since the lowest states are too close to rank with confidence. One of them has opposed spins and no net moment, and the values are for another. The pairs that O bridges at over 140° are Cu–O–Rh at 3.59 Å (140°).", "This is the lowest state found from 11 collinear starts. The list's distances and energies, per Cu or Rh atom, are from rougher runs with fewer k-points, on the structure relaxed from parallel spins. With the full k-points, and relaxed only where that promised a gain, the best other state lies 0.7 meV per Cu or Rh atom higher. The list leaves out further states, from +8.0 up.", "The Rh ions lie on a symmetry axis and, by a rough count from the net moment, may have their d level partly filled, and no run started from a Jahn–Teller distortion that alternates from ion to ion. So r²SCAN could have missed a gap that needs such a distortion, or an order of the orbitals or charges.", "It is a half-metal, with its gap in the majority spin.", "The ground state leaves out spin–orbit coupling, which is strong on Rh, and can change or remove the moments, and with them the order and any gap."]}}